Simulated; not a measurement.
{"formula": "Sr3N2", "space_group": "R-3", "property": "plasma frequency and Fermi velocity", "method": {"name": "r²SCAN", "program": "The DFT code and BoltzTraP2 26.3.1", "known_error": "In our tests on 28 metals, its plasma frequencies missed the measured ones by 13% in the median and were mostly too high, most of all in the magnets Fe and FeSn, at 1.7 and 2.6 times the measured."}, "notes": ["BoltzTraP2 interpolated the bands from 464 irreducible k-points. The sums over the Fermi surface are at 300 K, without spin–orbit coupling. The plasma frequency is Drude's, unscreened. All electrons are taken to have one mean free path λ, which isn't calculated. Correlations that make electrons heavier are left out."], "caution": "Some of these results are doubtful; see the notes after them.", "structure": {"cell": {"a": 6.622, "c": 18.857}, "sites": [["Sr", "18f", 0.0124, 0.3084, 0.0954], ["N", "3a", 0, 0, 0], ["N", "3b", 0, 0, 0.5], ["N", "6c", 0, 0, 0.1885]], "relaxed_in": "r²SCAN", "starting_structure": "a calculated one from the Alexandria database"}, "values": {"plasma_frequency_eV": 0.29, "rms_fermi_velocity_1e5_m_per_s": 2.01, "resistivity_times_mean_free_path_1e-16_ohm_m2": null, "lowest_plasma_frequency_eV": 0.28, "highest_plasma_frequency_eV": 0.3, "resistivity_times_mean_free_path_along_best_axis_1e-16_ohm_m2": null, "resistivity_times_mean_free_path_along_worst_axis_1e-16_ohm_m2": null}, "ground_state": {"method": "r²SCAN", "program": "dft", "energy_above_hull_meV_per_atom": 49, "magnetic_order": "none"}, "notes_on_the_results": {"notes": ["The plasma frequency is 0.28 eV in the ab plane and 0.30 along c, with a root mean square of 0.29. On their own k-mesh, these sums have 0.018 states per eV and atom at the Fermi level.", "The resistivity times λ is 1600 × 10⁻¹⁶ Ω m² in the ab plane and 1400 along c, with a harmonic mean of 1600. A product of over 999 isn't given as a value, since it is only rough, and the k-mesh's noise can make it far too low.", "In this method it has few carriers, whose number rests on a slight overlap of the bands, so these figures are only rough.", "The remaining notes are on the crystal's structure and ground state.", "Another structure of this formula, one from the Materials Project in space group Ia-3, lies 29 meV per atom below the crystal.", "The ground state's bands, in r²SCAN, touch or overlap only slightly, and that functional can close a real gap."]}, "run_times": {"this_property": ["r²SCAN single point with band energies, 5 runs (10 atoms, 6×6×6 k-mesh): from 9 s (bands at 60 k-points) to 15 s (bands at 320 k-points) on 16 vCPUs (AMD EPYC), summing to 58 s.", "BoltzTraP2, band interpolation and Boltzmann transport, 3 runs (10 atoms, 4 bands): from 3 s (60 irreducible k-points) to 5 s (172 irreducible k-points) on 4 vCPUs (AMD EPYC), summing to 11 s.", "Together these used 16 vCPU-minutes."]}}